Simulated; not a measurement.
{"formula": "Cs2AgCdCl5", "space_group": "Cmc2_1", "property": "refractive index and optical absorption", "method": {"name": "r²SCAN+rVV10 by independent particles, moved to HSE06's gap, without excitons, local fields, phonons or spin–orbit coupling", "program": "dft", "known_error": "In our tests on 54 crystals with direct gaps over 1.2 eV, it missed the refractive index measured below the gap by 3% on average, while Abbe numbers were about a quarter too high, and absorption near the edge was often only half the measured."}, "notes": ["The onsets share the error of HSE06's gap. In our tests on 80 compounds of Cu or Ag, HSE06 missed the measured gap by 0.35 eV on average, and was usually too narrow.", "The remaining notes are on the crystal's structure and ground state.", "r²SCAN+rVV10 puts Cu's and Ag's filled d levels too high, so such a compound's gap is typically 1 to 2 eV too narrow, and can close."], "caution": "Some of these results are doubtful; see the notes after them.", "structure": {"cell": {"a": 4.166, "b": 19.538, "c": 13.625}, "sites": [["Cs", "4a", 0, 0.1136, 0], ["Cs", "4a", 0, 0.1359, 0.3847], ["Ag", "4a", 0, 0.4492, 0.2452], ["Cd", "4a", 0, 0.2076, 0.6755], ["Cl", "4a", 0, 0.0747, 0.6406], ["Cl", "4a", 0, 0.2854, 0.0503], ["Cl", "4a", 0, 0.3093, 0.3063], ["Cl", "4a", 0, 0.337, 0.69], ["Cl", "4a", 0, 0.5038, 0.407]], "relaxed_in": "r²SCAN+rVV10", "starting_structure": "a calculated one from the Alexandria database"}, "values": {"refractive_index_at_long_wavelengths": 1.73, "electronic_permittivity": 2.98, "refractive_index_at_589_nm": 1.75, "refractive_index_at_589_nm_by_polarisation": {"along a": 1.76, "along b": 1.75, "along c": 1.74}, "birefringence_at_long_wavelengths": 0.016, "birefringence_at_589_nm": 0.017, "abbe_number": 39, "onset_of_direct_absorption_at_1_per_μm_eV": 4.37, "onset_above_band_gap_eV": 0.47, "onset_of_direct_absorption_at_10_per_μm_eV": 6.01, "direct_absorption_at_589_nm_per_μm": 0, "efficiency_of_an_ideal_solar_cell_0.5_μm_thick_by_direct_absorption_percent": 0.0}, "ground_state": {"method": "r²SCAN+rVV10", "program": "dft", "energy_above_hull_meV_per_atom": 48, "magnetic_order": "none"}, "notes_on_the_results": {"notes": ["Every transition is moved up by 1.02 eV, which makes the least direct gap 3.89 eV, as in HSE06. That is also its band gap.", "The transition across r²SCAN+rVV10's least direct gap, at Γ, is weak: its Kane energy 2|p|²/m is 0.27 eV, as a mean over polarisations (0.81 along a, 0.00 along b and 0.00 along c). The first transition at that point whose mean Kane energy is 1 eV or more lies 2.60 eV higher.", "Direct absorption that is under 1 per μm, but can still matter in a thick piece, begins at the least direct gap of 3.89 eV.", "Some polarisation reaches 1 per μm at 3.97 eV, and at 4.73 eV all of them do, a spread of 0.76 eV. By axis, it is first reached at 3.97 eV along a, 4.73 eV along b and 4.31 eV along c.", "Up to 11 eV, the mean ε₂, smoothed by 0.1 eV, has a peak of 3.3 at 9.2 eV.", "Spin–orbit coupling, which is left out, narrows the band gap by 0.06 eV, and may move the onsets by as much."]}, "run_times": {"this_property": ["HSE06 single point with band energies (18 atoms, 20 k-points, bands at 3 k-points): 81 s on 32 vCPUs (Intel Xeon).", "r²SCAN+rVV10 single point with independent-particle optics (18 atoms, 40 k-points, 20-point k-mesh for the optics, 189 bands, k·p interpolation between the k-points): 5.4 min on 4 vCPUs (Intel Xeon).", "r²SCAN+rVV10 single point with independent-particle optics (18 atoms, 40 k-points, 1 k-point for the optics, 41 empty bands): 3.4 min on 4 vCPUs (Intel Xeon).", "Together these used 79 vCPU-minutes."]}}